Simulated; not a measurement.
{"formula": "BaY2Te4", "space_group": "Pnma", "property": "point defect", "of": {"defect": "Te vacancy", "site": ["Te", "4c", 0.3723, 0.25, 0.5292]}, "method": {"name": "DD-RSH-CAM supercell at one k-point, with the atoms held where r²SCAN+rVV10 left them after a search in PBEsol, and corrected for its size", "program": "VASP 6.6.1, with our DFT code for the band gap and the permittivities, and pydefect 0.10.1 for the correction", "known_error": "Seven anion vacancies' levels were 0.2 eV from measured ones on average."}, "notes": ["A shallow level's depth isn't the hybrid's own, since the model takes its mass and permittivity from the study in r²SCAN.", "The remaining notes are on the crystal's structure and ground state.", "Without spin–orbit coupling, a narrow gap in r²SCAN+rVV10 of a compound of Sb, Te, Hg or Tl can be too wide as well as too narrow.", "With spin–orbit coupling a gap in r²SCAN+rVV10 is usually too narrow, so it needn't be nearer the real one than the gap without."], "caution": "Some of these results are doubtful; see the notes after them.", "values": {"host_band_gap_eV": 1.59, "stable_charges": [2, 1, 0], "further_charges_may_be_stable": true, "transition_levels": [{"charges": "+2/+1", "above_valence_band_eV": 1.48, "below_conduction_band_eV": 0.11, "kind": "shallow donor"}, {"charges": "+1/0", "above_valence_band_eV": 1.56, "below_conduction_band_eV": 0.03, "kind": "shallow donor"}]}, "structure": {"cell": {"a": 13.708, "b": 4.458, "c": 16.193}, "sites": [["Ba", "4c", 0.2385, 0.25, 0.1695], ["Y", "4c", 0.059, 0.25, 0.3906], ["Y", "4c", 0.0815, 0.25, 0.9036], ["Te", "4c", 0.0914, 0.25, 0.5765], ["Te", "4c", 0.2956, 0.25, 0.8387], ["Te", "4c", 0.3723, 0.25, 0.5292], ["Te", "4c", 0.4726, 0.25, 0.284]], "relaxed_in": "r²SCAN+rVV10", "starting_structure": "a measured one from the Crystallography Open Database"}, "ground_state": {"method": "r²SCAN+rVV10", "program": "our DFT code", "energy_above_hull_meV_per_atom": 0, "magnetic_order": "none"}, "notes_on_the_results": {"notes": ["Charges from +2 to 0 were calculated, in a supercell of 84 atoms whose images lie 13.4 Å apart. There, at one mean-value k-point, away from Γ, VASP relaxed seven defect structures with PBEsol, and then, with r²SCAN+rVV10, the best at each charge that the defect held. A relaxation stops, often at its first step in the second functional, once it is predicted to gain under 4 meV more in the first or 8 meV in the second, and that gain is counted. One that runs out of steps may have up to 50 meV left. The size correction (after Kumagai and Oba) uses a static permittivity of 14.2 to 15.8 by axis. Of three sites it is on the one that is lowest at a charge of +2, by 0.10 and 0.28 eV in PBEsol. Its other charges were started only there, and on another site its levels may differ. Of the four sites that Te has, only three were calculated.", "VASP then ran DD-RSH-CAM on two of the defect's structures and on the perfect cell, with the atoms held. Those are the states that were stable in r²SCAN or might become so, and the hybrid hasn't tested any other charge. The valence-band top is the perfect cell's highest level, moved by r²SCAN's step from its k-point to the true top, and the gap of 1.6 eV is DD-RSH-CAM's by our DFT code. These values leave out spin–orbit coupling, which narrows the ground state's gap by 0.20 eV. DD-RSH-CAM's share of exact exchange falls from 100% at short range to 13% at long range, which is the inverse of the crystal's electronic permittivity, and is half way between at 0.4 Å.", "As the Fermi level rises through the gap, the defect's charge goes from +2 to +1, then 0. (+2/+1) is shallow: no deeper state of its electron was found, and a hydrogen-like model with a calculated band mass of 0.44 free-electron masses binds it by roughly 0.11 eV. (+1/0) is shallow: no deeper state of its electron was found, and a hydrogen-like model with a calculated band mass of 0.44 free-electron masses binds it by roughly 0.027 eV. No negative state was found to be stable in the gap.", "Counting from the valence-band top, the study from r²SCAN+rVV10's energies, in HSE06's gap of 1.4 eV, has (+2/+1) shallow, about 0.11 eV from the conduction-band bottom by a hydrogen-like model; (+1/0) shallow, about 0.027 eV from the conduction-band bottom by a hydrogen-like model.", "At a charge of +2, its 3 nearest Y (at first 3.08 Å away) move about 0.35 Å outwards, and its 2 nearest Ba (at first 3.53 Å away) move about 0.15 Å outwards.", "In DD-RSH-CAM some of the charge is in a band at a charge of +1, so that state is left out.", "No run was made at a negative charge, since the search stops where PBEsol shows no level of the defect's own for more electrons, so such a state isn't ruled out.", "These further numbers aren't settled. A state at a charge of +1 isn't counted, since some of the charge is in a band. If it is counted, then by DD-RSH-CAM's own states, at +2 and +1, (+2/+1) lies 0.08 eV below the conduction-band bottom. The energy of so spread an electron depends on the cell. At its one k-point, the perfect crystal's lowest empty level lies 0.35 eV above the conduction-band bottom, and the electron gains up to 0.17 eV by exchange with itself.", "The remaining notes are on the crystal's structure and ground state.", "The ground state's band edges weren't searched for again with spin–orbit coupling, so its gap with that may be too wide."]}, "run_times": {"this_property": ["Our DFT code, r²SCAN DFPT permittivity and Born charges with their ground state (28 atoms, 24 k-points, further k-points of its own for the field's response): 2.7 min on 16 vCPUs (AMD EPYC).", "Our DFT code, RPA@r²SCAN dielectric matrix at one q-point with its ground state (28 atoms, 2 k-points, 4,128 empty bands, 100 eV screening cutoff): 8.7 min on 16 vCPUs (AMD EPYC).", "Our DFT code, DD-RSH-CAM single point (28 atoms, 6 k-points): 3.1 min on 32 vCPUs (AMD EPYC).", "Our DFT code, DD-RSH-CAM's screened stand-in single point with band energies (28 atoms, 6 k-points, bands at 2 k-points): 2.9 min on 32 vCPUs (AMD EPYC).", "Our DFT code, r²SCAN single point (28 atoms, 12 k-points): 37 s on 4 vCPUs (AMD EPYC).", "Our DFT code, r²SCAN single point (28 atoms, 60 k-points): 29 s on 16 vCPUs (AMD EPYC).", "Our DFT code, r²SCAN single point with band energies, 2 runs (28 atoms, 12 k-points): 16 s (bands at 7 k-points) and 62 s (bands at 76 k-points) on 16 vCPUs (AMD EPYC).", "Our DFT code, HSE06 single point with band energies (28 atoms, 6 k-points, bands at 2 k-points): 6.2 min on 32 vCPUs (Intel Xeon).", "Our DFT code, r²SCAN single point with band energies (28 atoms, 24 k-points, bands at 4 k-points): 62 s on 4 vCPUs (Intel Xeon Platinum 8259CL).", "Our DFT code, r²SCAN DFPT Γ-point phonons, permittivity and Born charges with their ground state (28 atoms, 24 k-points, further k-points of its own for the field's response): 13 s on one H100 GPU.", "pydefect, finite-size charge corrections, 8 runs: 2 to 3 s each on 4 vCPUs, summing to 18 s.", "Its runs, timed or not, include those on the perfect crystal, and the semilocal search for the defect's structures."]}}